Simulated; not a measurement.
{"formula": "BaPa(PO4)2", "space_group": "C2/c", "property": "band gap", "method": {"name": "HSE06, without phonons or spin–orbit coupling", "program": "dft", "known_error": "We have no test on such magnets, and in our tests on four magnetic dioxides of actinides HSE06 missed the measured gap by 0.3 eV on average."}, "notes": ["Spin–orbit coupling, which is left out, splits a partly filled f shell, and may change this gap markedly.", "Coordinates of k are in the reciprocal axes of the conventional cell.", "The remaining notes are on the crystal's structure and ground state.", "Few compounds of Pa have been made, so a missing competing phase is likelier than usual.", "A partly filled 5f shell has several states in r²SCAN, and a calculation can end in one that is up to 0.1 eV per atom above the lowest, with another gap and another ranking of the magnetic orders.", "r²SCAN puts the filled 5f levels of protactinium too high and the empty ones too low, so the real gap may be much wider than r²SCAN's, as it was by 1.5 to 2 eV in our tests of three dioxides.", "r²SCAN can choose the wrong magnetic order, or give one to a crystal that really has none."], "caution": "The crystal's structure or ground state is in some doubt; see the notes after the results.", "values": {"band_gap_eV": 3.35, "gap_type": "indirect, but nearly direct", "valence_top_at": "zone-boundary point k = (0.5, 0.5, 0)", "conduction_bottom_at": "zone-boundary point k = (0.5, 0.5, −0.5)", "least_direct_gap_eV": 3.36, "least_direct_gap_at": "zone-boundary point k = (0.5, 0.5, −0.5)", "band_gap_with_spin_orbit_eV": null, "sizes_of_the_largest_moments_within_atomic_spheres_μB": {"Pa": 0.83}}, "structure": {"cell": {"a": 12.696, "b": 5.417, "c": 9.562, "beta": 102.1}, "sites": [["Ba", "4c", 0.25, 0.25, 0], ["Pa", "4e", 0, 0.1837, 0.25], ["P", "8f", 0.09, 0.2623, 0.609], ["O", "8f", 0.0288, 0.1866, 0.9103], ["O", "8f", 0.1092, 0.4821, 0.1802], ["O", "8f", 0.1252, 0.2774, 0.4643], ["O", "8f", 0.1531, 0.0566, 0.7031]], "relaxed_in": "r²SCAN", "starting_structure": "a guess, made by putting other elements into another crystal's structure, and relaxing or resizing it with learned potentials"}, "ground_state": {"method": "r²SCAN", "program": "dft", "energy_above_hull_meV_per_atom": 0, "band_gap_eV": 1.18, "band_gap_with_spin_orbit_eV": 0.96, "magnetic_order": "antiferromagnetic", "kind_of_order_is_decided_in_this_method": false}, "notes_on_the_results": {"notes": ["HSE06 with spin–orbit coupling isn't set up here for magnets. The change that the coupling makes in r²SCAN would leave a gap of 3.13 eV, but what it does to this partly filled shell there needn't hold in HSE06.", "The remaining notes are on the crystal's structure and ground state.", "The ground state's moments on protactinium are the spins alone, without the orbital moments that spin–orbit coupling brings. The real moments on protactinium, and their order, may be quite different, or they may vanish.", "The magnetic order is undecided, since the lowest states are too close to rank with confidence.", "The gap depends on the order: in r²SCAN and on the same k-points, another state, with a net moment of 1.0 μB per formula unit, has a gap that is 0.11 eV narrower.", "A run with spin–orbit coupling can settle in several states, so it was started both afresh and from the saved density of a run without the coupling. The start from the density gives the values with the coupling, since it ended 106 meV per Pa atom below the fresh start, which had a gap of 0.63 eV. These starts can't rule out a still lower state. Each run that read the density was on the DFT code, and its time includes a repeat of the run that saved it."]}, "run_times": {"this_property": ["HSE06 single point with band energies, 2 runs (24 atoms, 30 k-points, bands at 7 k-points, spin-polarised): 6.0 to 16 min each on 16 vCPUs (Intel Xeon).", "PBEsol+U single point, 2 runs (24 atoms, 9 k-points, spin-polarised): 25 to 47 s each on 4 vCPUs (Intel Xeon).", "PBEsol+U search for the lowest filling of the orbitals (24 atoms, 9 k-points, spin-polarised, light settings): 77 s on 4 vCPUs (Intel Xeon).", "Together these used 5.9 vCPU-hours."]}}